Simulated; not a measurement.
{"formula": "Y8Ge3PTe4", "space_group": "R-3m", "property": "orbital make-up of the electronic states", "method": {"name": "r²SCAN+rVV10, with Löwdin's projections of the states", "program": "our DFT code", "known_error": "In our tests on 61 crystals, our DFT code and VASP agreed within 0.05 eV on a centre and 1 point on a share nine times in ten, but another choice of orbitals often changes a share by 10 to 60% of itself, and typically moves a centre by 0.1 eV, or by 0.3 for an early metal's d and 0.7 for a metal's p."}, "notes": ["Our DFT code projects the states on free atoms' orbitals, made orthogonal by Löwdin's method, and our own script averages over energy, so counts and shares are approximate.", "A shell's centre is the mean energy of the middle 80% of its filled states, over all its element's atoms, and its marks are the means around their 10% and 90% points. Its count includes its share of the bonds, so a formally empty shell has one too.", "Energies are from the Fermi level, and states are counted down to −17 eV. A shell may have gaps between its marks, so its centre is a mean and needn't be a level. Weight in a distant band can pull a mark far out, and the centre too.", "Densities of states are of both spins, and are converged to about 5%, except beside narrow peaks and in dips. Those at the Fermi level are averaged over about 0.1 eV, so beside a steep edge they take in its tail.", "The rest of the states lies in shells that aren't named, such as most elements' outer s, or in no orbital, as between the atoms. Most metals' empty p shells aren't projected on, so their neighbours' counts and shares take in part of that weight.", "The d shell of Y is wide enough to take in part of the neighbours' states, so its weight in the filled states and at the Fermi level can be too high.", "These states are calculated without spin–orbit coupling, which would split Te 5p."], "values": {"filled_shells": {"Y 4d": {"electrons_per_atom": 2.0, "centre_eV": null, "lower_mark_eV": null, "upper_mark_eV": -0.9}, "Ge 4s": {"electrons_per_atom": 1.4, "centre_eV": -8.19, "lower_mark_eV": -8.5, "upper_mark_eV": -7.2}, "Ge 4p": {"electrons_per_atom": 3.3, "centre_eV": -1.72, "lower_mark_eV": -3.3, "upper_mark_eV": -1.0}, "P 3p": {"electrons_per_atom": 4.0, "centre_eV": -3.07, "lower_mark_eV": -4.2, "upper_mark_eV": -2.1}, "Te 5s": {"electrons_per_atom": 1.6, "centre_eV": -12.13, "lower_mark_eV": -12.5, "upper_mark_eV": -11.6}, "Te 5p": {"electrons_per_atom": 4.6, "centre_eV": -3.77, "lower_mark_eV": -4.9, "upper_mark_eV": -2.4}}, "states_at_the_fermi_level_per_eV_per_atom": 0.17, "mean_states_per_eV_per_atom_in_ranges_from_the_fermi_level": {"−1.5 to 0 eV": 0.37, "−0.3 to 0 eV": 0.15, "0 to 0.3 eV": 0.22, "0 to 1.5 eV": 0.39}, "shares_at_the_fermi_level_percent": {"Y 4d": 80, "Ge 4p": 8, "Te 5p": 6, "P 3p": 1, "the rest": 4}, "states_at_the_fermi_level_per_eV_per_atom_of_its_element": {"Y 4d": 0.27, "Ge 4s": 0.001, "Ge 4p": 0.071, "P 3p": 0.031, "Te 5s": 0.001, "Te 5p": 0.041}}, "structure": {"cell": {"a": 8.41, "c": 21.139}, "sites": [["Y", "6c", 0, 0, 0.24], ["Y", "18h", 0.1665, 0.8335, 0.5723], ["Ge", "9d", 0.5, 0, 0.5], ["P", "3b", 0, 0, 0.5], ["Te", "3a", 0, 0, 0], ["Te", "9e", 0.5, 0, 0]], "relaxed_in": "r²SCAN+rVV10", "starting_structure": "a calculated one from the Alexandria database"}, "ground_state": {"method": "r²SCAN+rVV10", "program": "our DFT code", "energy_above_hull_meV_per_atom": 0, "magnetic_order": "none"}, "notes_on_the_results": {"notes": ["Part of Y 4d lies far down, among the s bands, which pull its lower mark down to −8.2 eV, and can pull its centre too, which comes out at −2.91 eV, so neither is given as a value.", "Within 1.5 eV of the Fermi level the density of states, per eV and atom and averaged over about 0.1 eV, is highest (1.21) at the lower end of that range. Within 1.5 eV of the Fermi level it is lowest (0.065) at −0.50 eV."]}, "run_times": {"this_property": ["Our DFT code, r²SCAN+rVV10 single point with density of states (16 atoms, 5×5×5 k-mesh, 10×10×10 k-mesh for the density of states): 33 s on 16 vCPUs (AMD EPYC)."]}}